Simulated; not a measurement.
{"material": "amorphous Si₀.₉Y₀.₁O₁.₉₅ on GaN", "family": "amorphous insulators on GaN and silicon carbide", "design": {"channel": "GaN", "host": "Si", "guest": "Y", "share": 0.1, "nitrogen": 0}, "what": "one periodic stack of amorphous Si₀.₉Y₀.₁O₁.₉₅ and GaN(0001), with two interfaces", "formula": "Ga120Y4H18N120O87Si36", "method": "Quenched from the melt with the learned potential PET-MAD, and partly relaxed in r²SCAN with the channel's inner planes held. The barriers use this stack's line-up, HSE06 edges for the channel, and dielectric-dependent PBE0 edges for the vibrating glass. The channel is two mirrored halves, whose backs are capped with hydrogen and face each other across a gap.", "check_against_measurements": {"summary": "Barriers for holes were compared with 18 photoemission values from three groups, mostly of simple oxides on GaN. A change of insulator within one group's values was 0.63 eV off, against 1.03 eV for predicting no change, but among the metal oxides alone it was hardly better than predicting no change. Barriers for electrons failed the same check (1.6 eV off, no better than no change), and oxynitrides, the interface's own dipole and the other properties are unchecked.", "properties": {"barrier for holes": {"bar": "missed, with an error in a change of 0.63 eV, where 0.5 was allowed and predicting no change gives 1.03", "least_change_taken_as_resolved": "0.65 eV"}}, "failed": {"barrier for electrons": "an error in a change of 1.63 eV, against a bar of 0.50 and 1.60 for predicting no change"}}, "known_limit": "Against 12 measured cases on GaN and SiC, ten of this method's conduction edges were within about 0.8 eV, as often high as low. MgO's was about 3 eV too low, and that of an oxide of Al and Ti 1.5 eV too high. So a change in the barrier for electrons between insulators was no better than predicting none.", "caveats": ["By our own rule, a cell is partly crystallised if its cations' strongest Bragg peak is over half a perfect crystal's. Glassy ones have 0.15 to 0.4 of it, and some lie between.", "The hybrid's gaps of these glasses can miss those of real films by about 2 eV either way. Silica's is 9.9 eV against a measured 8.9 (Afanas'ev and Stesmans, 2000), and MgO's barriers on GaN are 2.3 eV for holes and 0.1 for electrons, against a measured 1.2 and 2.8 (Supardan and colleagues, 2019)."], "against_photoemission": "This very pair wasn't compared. In the check's SiO₂ on GaN, the barrier for holes is within 0.1 eV of the median of 2 series of measurements (whose values span 1.2 eV). This design may miss by another amount.", "quench_ps": 13.8, "partly_crystallised": false, "strongest_bragg_peak_of_the_cations": 0.202, "barriers_ev": {"electrons": 3.746, "holes": 1.955}, "r2scan_gap_at_one_k_point_ev": 1.938, "largest_force_left_ev_angstrom": 0.04, "structure_from_learned_potential": {"lattice_angstrom": [[9.567, 5.524, 0.0], [-9.567, 5.524, 0.0], [0.0, 0.0, 47.42]], "sites_fractional": [["Ga", 0.997, 0.4922, 0.5905], ["Ga", 0.1772, 0.835, 0.5929], ["Ga", 0.0023, 0.9946, 0.5906], ["Ga", 0.1638, 0.3251, 0.5897], ["Ga", 0.3318, 0.6613, 0.5918], ["Ga", 0.3341, 0.1675, 0.592], ["Ga", 0.5018, 0.4983, 0.5929], ["Ga", 0.666, 0.8338, 0.5917], ["Ga", 0.498, 0.9966, 0.595], ["Ga", 0.6708, 0.3351, 0.5852], ["Ga", 0.8364, 0.6637, 0.5926], ["Ga", 0.8388, 0.1678, 0.5916], ["N", 0.1639, 0.6613, 0.5784], ["N", 0.3408, 0.0055, 0.5784], ["N", 0.1682, 0.1609, 0.5767], ["N", 0.3337, 0.4947, 0.5789], ["N", 0.4982, 0.8322, 0.5789], ["N", 0.5032, 0.3346, 0.5779], ["N", 0.6663, 0.6671, 0.5791], ["N", 0.8333, 0.9983, 0.578], ["N", 0.6695, 0.1657, 0.5793], ["N", 0.8358, 0.4997, 0.5764], ["N", 0.0059, 0.8293, 0.579], ["N", 0.9997, 0.3286, 0.5762], ["Ga", 0.1663, 0.6663, 0.5373], ["Ga", 0.3347, 0.001, 0.5375], ["Ga", 0.1668, 0.1656, 0.5364], ["Ga", 0.3335, 0.4996, 0.5373], ["Ga", 0.4998, 0.8335, 0.5376], ["Ga", 0.4988, 0.3335, 0.5364], ["Ga", 0.6665, 0.6668, 0.5376], ["Ga", 0.8333, 0.9997, 0.537], ["Ga", 0.6668, 0.1646, 0.5369], ["Ga", 0.835, 0.5015, 0.5358], ["Ga", 0.0014, 0.8327, 0.5375], ["Ga", 0.9997, 0.3325, 0.5361], ["N", 0.0, 0.5, 0.5234], ["N", 0.1667, 0.8333, 0.5234], ["N", 0.0, 0.0, 0.5234], ["N", 0.1667, 0.3333, 0.5234], ["N", 0.3333, 0.6667, 0.5234], ["N", 0.3333, 0.1667, 0.5234], ["N", 0.5, 0.5, 0.5234], ["N", 0.6667, 0.8333, 0.5234], ["N", 0.5, 0.0, 0.5234], ["N", 0.6667, 0.3333, 0.5234], ["N", 0.8333, 0.6667, 0.5234], ["N", 0.8333, 0.1667, 0.5234], ["Ga", 0.0, 0.5, 0.4821], ["Ga", 0.1667, 0.8333, 0.4821], ["Ga", 0.0, 0.0, 0.4821], ["Ga", 0.1667, 0.3333, 0.4821], ["Ga", 0.3333, 0.6667, 0.4821], ["Ga", 0.3333, 0.1667, 0.4821], ["Ga", 0.5, 0.5, 0.4821], ["Ga", 0.6667, 0.8333, 0.4821], ["Ga", 0.5, 0.0, 0.4821], ["Ga", 0.6667, 0.3333, 0.4821], ["Ga", 0.8333, 0.6667, 0.4821], ["Ga", 0.8333, 0.1667, 0.4821], ["N", 0.1667, 0.6667, 0.4686], ["N", 0.3333, 1.0, 0.4686], ["N", 0.1667, 0.1667, 0.4686], ["N", 0.3333, 0.5, 0.4686], ["N", 0.5, 0.8333, 0.4686], ["N", 0.5, 0.3333, 0.4686], ["N", 0.6667, 0.6667, 0.4686], ["N", 0.8333, 1.0, 0.4686], ["N", 0.6667, 0.1667, 0.4686], ["N", 0.8333, 0.5, 0.4686], ["N", 0.0, 0.8333, 0.4686], ["N", 1.0, 0.3333, 0.4686], ["Ga", 0.1667, 0.6667, 0.4274], ["Ga", 0.3333, 1.0, 0.4274], ["Ga", 0.1667, 0.1667, 0.4274], ["Ga", 0.3333, 0.5, 0.4274], ["Ga", 0.5, 0.8333, 0.4274], ["Ga", 0.5, 0.3333, 0.4274], ["Ga", 0.6667, 0.6667, 0.4274], ["Ga", 0.8333, 1.0, 0.4274], ["Ga", 0.6667, 0.1667, 0.4274], ["Ga", 0.8333, 0.5, 0.4274], ["Ga", 0.0, 0.8333, 0.4274], ["Ga", 1.0, 0.3333, 0.4274], ["N", 0.0, 0.5, 0.4139], ["N", 0.1667, 0.8333, 0.4139], ["N", 0.0, 0.0, 0.4139], ["N", 0.1667, 0.3333, 0.4139], ["N", 0.3333, 0.6667, 0.4139], ["N", 0.3333, 0.1667, 0.4139], ["N", 0.5, 0.5, 0.4139], ["N", 0.6667, 0.8333, 0.4139], ["N", 0.5, 0.0, 0.4139], ["N", 0.6667, 0.3333, 0.4139], ["N", 0.8333, 0.6667, 0.4139], ["N", 0.8333, 0.1667, 0.4139], ["Ga", 0.0, 0.5, 0.3726], ["Ga", 0.1667, 0.8333, 0.3726], ["Ga", 0.0, 0.0, 0.3726], ["Ga", 0.1667, 0.3333, 0.3726], ["Ga", 0.3333, 0.6667, 0.3726], ["Ga", 0.3333, 0.1667, 0.3726], ["Ga", 0.5, 0.5, 0.3726], ["Ga", 0.6667, 0.8333, 0.3726], ["Ga", 0.5, 0.0, 0.3726], ["Ga", 0.6667, 0.3333, 0.3726], ["Ga", 0.8333, 0.6667, 0.3726], ["Ga", 0.8333, 0.1667, 0.3726], ["N", 0.1667, 0.6667, 0.3591], ["N", 0.3333, 1.0, 0.3591], ["N", 0.1667, 0.1667, 0.3591], ["N", 0.3333, 0.5, 0.3591], ["N", 0.5, 0.8333, 0.3591], ["N", 0.5, 0.3333, 0.3591], ["N", 0.6667, 0.6667, 0.3591], ["N", 0.8333, 1.0, 0.3591], ["N", 0.6667, 0.1667, 0.3591], ["N", 0.8333, 0.5, 0.3591], ["N", 0.0, 0.8333, 0.3591], ["N", 1.0, 0.3333, 0.3591], ["H", 0.3333, 1.0, 0.3376], ["H", 0.1667, 0.1667, 0.3376], ["H", 0.3333, 0.5, 0.3376], ["H", 0.5, 0.8333, 0.3376], ["H", 0.6667, 0.6667, 0.3376], ["H", 0.6667, 0.1667, 0.3376], ["H", 0.8333, 0.5, 0.3376], ["H", 0.0, 0.8333, 0.3376], ["H", 1.0, 0.3333, 0.3376], ["Ga", 0.9974, 0.5018, 0.0052], ["Ga", 0.1592, 0.8484, 0.9997], ["Ga", 0.0003, 0.9945, 0.9982], ["Ga", 0.1607, 0.3399, 0.0003], ["Ga", 0.3361, 0.6692, 0.9975], ["Ga", 0.3335, 0.1685, 0.9967], ["Ga", 0.5059, 0.5036, 0.9976], ["Ga", 0.6648, 0.8347, 0.9987], ["Ga", 0.4977, 0.0014, 0.999], ["Ga", 0.6633, 0.3317, 0.0041], ["Ga", 0.8277, 0.6652, 0.0023], ["Ga", 0.8298, 0.1618, 0.0015], ["N", 0.1661, 0.6752, 0.0099], ["N", 0.3315, 0.0048, 0.013], ["N", 0.1651, 0.1724, 0.0101], ["N", 0.3332, 0.5009, 0.012], ["N", 0.4964, 0.8346, 0.0125], ["N", 0.4921, 0.3325, 0.0137], ["N", 0.6628, 0.6696, 0.0144], ["N", 0.8363, 0.998, 0.0133], ["N", 0.6644, 0.163, 0.0142], ["N", 0.8323, 0.5001, 0.0155], ["N", 0.9924, 0.8305, 0.0156], ["N", 0.9953, 0.3343, 0.0152], ["Ga", 0.1687, 0.6696, 0.0543], ["Ga", 0.3339, 0.0016, 0.0543], ["Ga", 0.1668, 0.1671, 0.0536], ["Ga", 0.3345, 0.5004, 0.0538], ["Ga", 0.5001, 0.8337, 0.0539], ["Ga", 0.4972, 0.3334, 0.0546], ["Ga", 0.6655, 0.6672, 0.0548], ["Ga", 0.8339, 0.9983, 0.0544], ["Ga", 0.6661, 0.1652, 0.0552], ["Ga", 0.8328, 0.5005, 0.0563], ["Ga", 0.999, 0.8332, 0.0556], ["Ga", 0.9994, 0.3323, 0.056], ["N", 0.0, 0.5, 0.0683], ["N", 0.1667, 0.8333, 0.0683], ["N", 0.0, 0.0, 0.0683], ["N", 0.1667, 0.3333, 0.0683], ["N", 0.3333, 0.6667, 0.0683], ["N", 0.3333, 0.1667, 0.0683], ["N", 0.5, 0.5, 0.0683], ["N", 0.6667, 0.8333, 0.0683], ["N", 0.5, 0.0, 0.0683], ["N", 0.6667, 0.3333, 0.0683], ["N", 0.8333, 0.6667, 0.0683], ["N", 0.8333, 0.1667, 0.0683], ["Ga", 0.0, 0.5, 0.1095], ["Ga", 0.1667, 0.8333, 0.1095], ["Ga", 0.0, 0.0, 0.1095], ["Ga", 0.1667, 0.3333, 0.1095], ["Ga", 0.3333, 0.6667, 0.1095], ["Ga", 0.3333, 0.1667, 0.1095], ["Ga", 0.5, 0.5, 0.1095], ["Ga", 0.6667, 0.8333, 0.1095], ["Ga", 0.5, 0.0, 0.1095], ["Ga", 0.6667, 0.3333, 0.1095], ["Ga", 0.8333, 0.6667, 0.1095], ["Ga", 0.8333, 0.1667, 0.1095], ["N", 0.1667, 0.6667, 0.123], ["N", 0.3333, 1.0, 0.123], ["N", 0.1667, 0.1667, 0.123], ["N", 0.3333, 0.5, 0.123], ["N", 0.5, 0.8333, 0.123], ["N", 0.5, 0.3333, 0.123], ["N", 0.6667, 0.6667, 0.123], ["N", 0.8333, 1.0, 0.123], ["N", 0.6667, 0.1667, 0.123], ["N", 0.8333, 0.5, 0.123], ["N", 0.0, 0.8333, 0.123], ["N", 1.0, 0.3333, 0.123], ["Ga", 0.1667, 0.6667, 0.1643], ["Ga", 0.3333, 1.0, 0.1643], ["Ga", 0.1667, 0.1667, 0.1643], ["Ga", 0.3333, 0.5, 0.1643], ["Ga", 0.5, 0.8333, 0.1643], ["Ga", 0.5, 0.3333, 0.1643], ["Ga", 0.6667, 0.6667, 0.1643], ["Ga", 0.8333, 1.0, 0.1643], ["Ga", 0.6667, 0.1667, 0.1643], ["Ga", 0.8333, 0.5, 0.1643], ["Ga", 0.0, 0.8333, 0.1643], ["Ga", 1.0, 0.3333, 0.1643], ["N", 0.0, 0.5, 0.1778], ["N", 0.1667, 0.8333, 0.1778], ["N", 0.0, 0.0, 0.1778], ["N", 0.1667, 0.3333, 0.1778], ["N", 0.3333, 0.6667, 0.1778], ["N", 0.3333, 0.1667, 0.1778], ["N", 0.5, 0.5, 0.1778], ["N", 0.6667, 0.8333, 0.1778], ["N", 0.5, 0.0, 0.1778], ["N", 0.6667, 0.3333, 0.1778], ["N", 0.8333, 0.6667, 0.1778], ["N", 0.8333, 0.1667, 0.1778], ["Ga", 0.0, 0.5, 0.2191], ["Ga", 0.1667, 0.8333, 0.2191], ["Ga", 0.0, 0.0, 0.2191], ["Ga", 0.1667, 0.3333, 0.2191], ["Ga", 0.3333, 0.6667, 0.2191], ["Ga", 0.3333, 0.1667, 0.2191], ["Ga", 0.5, 0.5, 0.2191], ["Ga", 0.6667, 0.8333, 0.2191], ["Ga", 0.5, 0.0, 0.2191], ["Ga", 0.6667, 0.3333, 0.2191], ["Ga", 0.8333, 0.6667, 0.2191], ["Ga", 0.8333, 0.1667, 0.2191], ["N", 0.1667, 0.6667, 0.2326], ["N", 0.3333, 1.0, 0.2326], ["N", 0.1667, 0.1667, 0.2326], ["N", 0.3333, 0.5, 0.2326], ["N", 0.5, 0.8333, 0.2326], ["N", 0.5, 0.3333, 0.2326], ["N", 0.6667, 0.6667, 0.2326], ["N", 0.8333, 1.0, 0.2326], ["N", 0.6667, 0.1667, 0.2326], ["N", 0.8333, 0.5, 0.2326], ["N", 0.0, 0.8333, 0.2326], ["N", 1.0, 0.3333, 0.2326], ["H", 0.3333, 1.0, 0.2541], ["H", 0.1667, 0.1667, 0.2541], ["H", 0.3333, 0.5, 0.2541], ["H", 0.5, 0.8333, 0.2541], ["H", 0.6667, 0.6667, 0.2541], ["H", 0.6667, 0.1667, 0.2541], ["H", 0.8333, 0.5, 0.2541], ["H", 0.0, 0.8333, 0.2541], ["H", 1.0, 0.3333, 0.2541], ["O", 0.2697, 0.8644, 0.627], ["O", 0.8527, 0.9586, 0.721], ["O", 0.8534, 0.2408, 0.8111], ["O", 0.23, 0.8003, 0.8799], ["O", 0.9902, 0.1439, 0.7611], ["O", 0.3665, 0.1794, 0.8158], ["Si", 0.0609, 0.4145, 0.8926], ["Si", 0.6427, 0.9415, 0.881], ["O", 0.5416, 0.3161, 0.6671], ["O", 0.8401, 0.1185, 0.6335], ["O", 0.0458, 0.5921, 0.8147], ["O", 0.7227, 0.7315, 0.9232], ["Si", 0.477, 0.1782, 0.8386], ["Si", 0.7063, 0.6073, 0.9436], ["O", 0.4366, 0.2491, 0.717], ["O", 0.5612, 0.5427, 0.961], ["O", 0.1684, 0.2601, 0.8047], ["Si", 0.5691, 0.28, 0.6982], ["O", 0.7243, 0.4993, 0.9221], ["O", 0.1177, 0.4343, 0.6684], ["O", 0.7421, 0.0952, 0.7369], ["O", 0.667, 0.8468, 0.6326], ["O", 0.9905, 0.9931, 0.6292], ["O", 0.4725, 0.0162, 0.9617], ["O", 0.7479, 0.9031, 0.7713], ["O", 0.5892, 0.7997, 0.8629], ["O", 0.212, 0.5018, 0.9112], ["O", 0.1324, 0.9688, 0.9712], ["O", 0.7746, 0.6954, 0.7345], ["O", 0.8788, 0.4006, 0.946], ["Si", 0.8852, 0.8338, 0.7154], ["Si", 0.0659, 0.966, 0.9389], ["Si", 0.5002, 0.6629, 0.8425], ["Si", 0.6439, 0.5548, 0.7235], ["O", 0.2773, 0.2486, 0.7579], ["Si", 0.0078, 0.476, 0.6552], ["O", 0.0348, 0.8859, 0.7313], ["O", 0.1583, 0.1234, 0.9255], ["Si", 0.0895, 0.7764, 0.7341], ["O", 0.2732, 0.2742, 0.8543], ["O", 0.9778, 0.2748, 0.9137], ["Si", 0.6808, 0.9923, 0.6453], ["O", 0.0975, 0.3988, 0.9629], ["Si", 0.4666, 0.1116, 0.9373], ["O", 0.1113, 0.2735, 0.6259], ["O", 0.8506, 0.926, 0.8217], ["Si", 0.9999, 0.1323, 0.6412], ["O", 0.6144, 0.1895, 0.8227], ["Si", 0.8922, 0.4836, 0.7098], ["O", 0.5282, 0.3145, 0.8585], ["O", 0.3444, 0.6134, 0.833], ["Y", 0.013, 0.7049, 0.8864], ["Si", 0.3356, 0.7818, 0.7107], ["O", 0.8354, 0.5146, 0.7796], ["Si", 0.722, 0.1229, 0.8285], ["O", 0.1623, 0.3522, 0.7147], ["Si", 0.959, 0.8696, 0.8284], ["O", 0.1572, 0.4148, 0.7653], ["O", 0.4975, 0.8866, 0.7203], ["Si", 0.2607, 0.74, 0.6466], ["O", 0.3983, 0.3381, 0.903], ["O", 0.9571, 0.7764, 0.8015], ["O", 0.3436, 0.2019, 0.6295], ["O", 0.5047, 0.9337, 0.8939], ["Si", 0.1477, 0.2601, 0.7703], ["O", 0.5273, 0.2468, 0.7674], ["O", 0.9277, 0.7835, 0.8564], ["Si", 0.2473, 0.4918, 0.9434], ["Si", 0.4256, 0.3715, 0.8692], ["O", 0.5015, 0.4817, 0.6322], ["Si", 0.9786, 0.647, 0.7918], ["O", 0.2463, 0.8509, 0.7218], ["O", 0.3883, 0.1996, 0.9526], ["O", 0.5309, 0.4705, 0.7477], ["O", 0.9195, 0.9603, 0.9493], ["O", 0.3226, 0.655, 0.63], ["Si", 0.7578, 0.8833, 0.9352], ["O", 0.2555, 0.622, 0.7245], ["O", 0.4981, 0.533, 0.8603], ["Si", 0.4193, 0.3342, 0.65], ["O", 0.6447, 0.9752, 0.8114], ["Si", 0.9436, 0.2975, 0.9452], ["O", 0.87, 0.8008, 0.683], ["O", 0.2955, 0.3747, 0.9494], ["O", 0.8815, 0.426, 0.6784], ["O", 0.0452, 0.8403, 0.9208], ["O", 0.406, 0.0386, 0.8568], ["Si", 0.1609, 0.3246, 0.6808], ["Si", 0.3092, 0.259, 0.9305], ["Y", 0.7327, 0.3007, 0.7803], ["O", 0.0338, 0.1652, 0.6745], ["O", 0.0947, 0.6439, 0.6537], ["O", 0.9828, 0.6482, 0.713], ["O", 0.3331, 0.6362, 0.9596], ["Si", 0.633, 0.0304, 0.7093], ["O", 0.6062, 0.1582, 0.7013], ["Si", 0.7071, 0.8718, 0.8047], ["O", 0.8404, 0.6683, 0.9647], ["Y", 0.1349, 0.464, 0.8229], ["O", 0.5689, 0.0239, 0.6312], ["O", 0.9381, 0.4123, 0.6254], ["Y", 0.701, 0.6801, 0.6557], ["Si", 0.7218, 0.3684, 0.9381], ["O", 0.3573, 0.0317, 0.9122], ["O", 0.3098, 0.3438, 0.6716], ["O", 0.6583, 0.865, 0.9615], ["Si", 0.837, 0.0267, 0.7492], ["O", 0.9805, 0.4998, 0.8923], ["O", 0.7155, 0.4272, 0.7154], ["Si", 0.2246, 0.1777, 0.8262], ["O", 0.0877, 0.7143, 0.7646], ["O", 0.8539, 0.1627, 0.9637], ["Si", 0.3674, 0.9421, 0.8851], ["O", 0.6177, 0.2197, 0.9229], ["O", 0.6488, 0.3513, 0.9677], ["Si", 0.4392, 0.298, 0.7498], ["O", 0.1081, 0.0184, 0.8297], ["O", 0.5972, 0.7117, 0.8132], ["O", 0.7261, 0.083, 0.8611], ["O", 0.9722, 0.425, 0.7306], ["O", 0.588, 0.5613, 0.6936], ["O", 0.0849, 0.3716, 0.8623], ["O", 0.3423, 0.7845, 0.6768], ["Si", 0.1391, 0.4623, 0.733], ["O", 0.8126, 0.6262, 0.629], ["O", 0.7443, 0.9619, 0.9076], ["O", 0.6859, 0.996, 0.6797]]}, "structure_after_r2scan": {"lattice_angstrom": [[9.567, 5.524, 0.0], [-9.567, 5.524, 0.0], [0.0, 0.0, 47.42]], "sites_fractional": [["Ga", 0.9984, 0.492, 0.5908], ["Ga", 0.1783, 0.8347, 0.5932], ["Ga", 0.0032, 0.9944, 0.5908], ["Ga", 0.165, 0.3249, 0.5899], ["Ga", 0.3323, 0.6612, 0.592], ["Ga", 0.3359, 0.1675, 0.5922], ["Ga", 0.5031, 0.4977, 0.5933], ["Ga", 0.667, 0.8331, 0.5919], ["Ga", 0.5002, 0.9965, 0.5948], ["Ga", 0.6721, 0.335, 0.5859], ["Ga", 0.8377, 0.6633, 0.5928], ["Ga", 0.8399, 0.1673, 0.5917], ["N", 0.1649, 0.6615, 0.5785], ["N", 0.3419, 0.0049, 0.5786], ["N", 0.1696, 0.1606, 0.5768], ["N", 0.335, 0.4945, 0.5791], ["N", 0.4994, 0.8315, 0.5789], ["N", 0.5045, 0.3345, 0.5779], ["N", 0.6673, 0.6665, 0.5792], ["N", 0.8343, 0.998, 0.5781], ["N", 0.6708, 0.1656, 0.5793], ["N", 0.8372, 0.4992, 0.5766], ["N", 0.0072, 0.8296, 0.5791], ["N", 0.0009, 0.3284, 0.5764], ["Ga", 0.1663, 0.6663, 0.5374], ["Ga", 0.3347, 0.001, 0.5376], ["Ga", 0.167, 0.1656, 0.5366], ["Ga", 0.3337, 0.4996, 0.5375], ["Ga", 0.4999, 0.8334, 0.5376], ["Ga", 0.4991, 0.3336, 0.5366], ["Ga", 0.6665, 0.6668, 0.5378], ["Ga", 0.8334, 0.9996, 0.5371], ["Ga", 0.667, 0.1648, 0.537], ["Ga", 0.8351, 0.5014, 0.536], ["Ga", 0.0016, 0.8328, 0.5377], ["Ga", 0.9998, 0.3326, 0.5362], ["N", 0.0, 0.5, 0.5234], ["N", 0.1667, 0.8333, 0.5234], ["N", 0.0, 0.0, 0.5234], ["N", 0.1667, 0.3333, 0.5234], ["N", 0.3333, 0.6667, 0.5234], ["N", 0.3333, 0.1667, 0.5234], ["N", 0.5, 0.5, 0.5234], ["N", 0.6667, 0.8333, 0.5234], ["N", 0.5, 0.0, 0.5234], ["N", 0.6667, 0.3333, 0.5234], ["N", 0.8333, 0.6667, 0.5234], ["N", 0.8333, 0.1667, 0.5234], ["Ga", 0.0, 0.5, 0.4821], ["Ga", 0.1667, 0.8333, 0.4821], ["Ga", 0.0, 0.0, 0.4821], ["Ga", 0.1667, 0.3333, 0.4821], ["Ga", 0.3333, 0.6667, 0.4821], ["Ga", 0.3333, 0.1667, 0.4821], ["Ga", 0.5, 0.5, 0.4821], ["Ga", 0.6667, 0.8333, 0.4821], ["Ga", 0.5, 0.0, 0.4821], ["Ga", 0.6667, 0.3333, 0.4821], ["Ga", 0.8333, 0.6667, 0.4821], ["Ga", 0.8333, 0.1667, 0.4821], ["N", 0.1667, 0.6667, 0.4686], ["N", 0.3333, 1.0, 0.4686], ["N", 0.1667, 0.1667, 0.4686], ["N", 0.3333, 0.5, 0.4686], ["N", 0.5, 0.8333, 0.4686], ["N", 0.5, 0.3333, 0.4686], ["N", 0.6667, 0.6667, 0.4686], ["N", 0.8333, 1.0, 0.4686], ["N", 0.6667, 0.1667, 0.4686], ["N", 0.8333, 0.5, 0.4686], ["N", 0.0, 0.8333, 0.4686], ["N", 1.0, 0.3333, 0.4686], ["Ga", 0.1667, 0.6667, 0.4274], ["Ga", 0.3333, 1.0, 0.4274], ["Ga", 0.1667, 0.1667, 0.4274], ["Ga", 0.3333, 0.5, 0.4274], ["Ga", 0.5, 0.8333, 0.4274], ["Ga", 0.5, 0.3333, 0.4274], ["Ga", 0.6667, 0.6667, 0.4274], ["Ga", 0.8333, 1.0, 0.4274], ["Ga", 0.6667, 0.1667, 0.4274], ["Ga", 0.8333, 0.5, 0.4274], ["Ga", 0.0, 0.8333, 0.4274], ["Ga", 1.0, 0.3333, 0.4274], ["N", 0.0, 0.5, 0.4139], ["N", 0.1667, 0.8333, 0.4139], ["N", 0.0, 0.0, 0.4139], ["N", 0.1667, 0.3333, 0.4139], ["N", 0.3333, 0.6667, 0.4139], ["N", 0.3333, 0.1667, 0.4139], ["N", 0.5, 0.5, 0.4139], ["N", 0.6667, 0.8333, 0.4139], ["N", 0.5, 0.0, 0.4139], ["N", 0.6667, 0.3333, 0.4139], ["N", 0.8333, 0.6667, 0.4139], ["N", 0.8333, 0.1667, 0.4139], ["Ga", 0.0, 0.5, 0.3726], ["Ga", 0.1667, 0.8333, 0.3726], ["Ga", 0.0, 0.0, 0.3726], ["Ga", 0.1667, 0.3333, 0.3726], ["Ga", 0.3333, 0.6667, 0.3726], ["Ga", 0.3333, 0.1667, 0.3726], ["Ga", 0.5, 0.5, 0.3726], ["Ga", 0.6667, 0.8333, 0.3726], ["Ga", 0.5, 0.0, 0.3726], ["Ga", 0.6667, 0.3333, 0.3726], ["Ga", 0.8333, 0.6667, 0.3726], ["Ga", 0.8333, 0.1667, 0.3726], ["N", 0.1667, 0.6667, 0.3591], ["N", 0.3333, 1.0, 0.3591], ["N", 0.1667, 0.1667, 0.3591], ["N", 0.3333, 0.5, 0.3591], ["N", 0.5, 0.8333, 0.3591], ["N", 0.5, 0.3333, 0.3591], ["N", 0.6667, 0.6667, 0.3591], ["N", 0.8333, 1.0, 0.3591], ["N", 0.6667, 0.1667, 0.3591], ["N", 0.8333, 0.5, 0.3591], ["N", 0.0, 0.8333, 0.3591], ["N", 1.0, 0.3333, 0.3591], ["H", 0.3333, 1.0, 0.3376], ["H", 0.1667, 0.1667, 0.3376], ["H", 0.3333, 0.5, 0.3376], ["H", 0.5, 0.8333, 0.3376], ["H", 0.6667, 0.6667, 0.3376], ["H", 0.6667, 0.1667, 0.3376], ["H", 0.8333, 0.5, 0.3376], ["H", 0.0, 0.8333, 0.3376], ["H", 1.0, 0.3333, 0.3376], ["Ga", 0.9985, 0.5013, 0.0042], ["Ga", 0.161, 0.8492, 0.9995], ["Ga", 0.996, 0.9936, 0.9972], ["Ga", 0.1626, 0.3403, 0.0001], ["Ga", 0.3362, 0.6702, 0.9978], ["Ga", 0.3329, 0.1674, 0.9969], ["Ga", 0.5064, 0.5046, 0.9975], ["Ga", 0.6649, 0.8356, 0.9999], ["Ga", 0.4986, 0.0027, 0.9993], ["Ga", 0.6637, 0.333, 0.0038], ["Ga", 0.8291, 0.666, 0.0024], ["Ga", 0.8306, 0.1628, 0.0014], ["N", 0.1663, 0.6754, 0.0103], ["N", 0.3326, 0.0051, 0.0134], ["N", 0.1634, 0.1703, 0.0097], ["N", 0.3339, 0.5017, 0.0121], ["N", 0.4963, 0.8354, 0.0129], ["N", 0.4923, 0.3333, 0.0137], ["N", 0.6638, 0.6699, 0.0146], ["N", 0.8358, 0.9996, 0.0137], ["N", 0.6657, 0.165, 0.0142], ["N", 0.8338, 0.5006, 0.0153], ["N", 0.9935, 0.8331, 0.0152], ["N", 0.997, 0.3346, 0.0151], ["Ga", 0.1683, 0.6696, 0.0541], ["Ga", 0.3339, 0.0016, 0.0544], ["Ga", 0.1662, 0.1666, 0.0533], ["Ga", 0.3346, 0.5004, 0.0538], ["Ga", 0.4998, 0.8338, 0.0541], ["Ga", 0.4971, 0.3335, 0.0544], ["Ga", 0.6656, 0.6671, 0.0548], ["Ga", 0.834, 0.9989, 0.0545], ["Ga", 0.6663, 0.1655, 0.055], ["Ga", 0.8332, 0.5005, 0.056], ["Ga", 0.9991, 0.8338, 0.0553], ["Ga", 0.9994, 0.3325, 0.0558], ["N", 0.0, 0.5, 0.0683], ["N", 0.1667, 0.8333, 0.0683], ["N", 0.0, 0.0, 0.0683], ["N", 0.1667, 0.3333, 0.0683], ["N", 0.3333, 0.6667, 0.0683], ["N", 0.3333, 0.1667, 0.0683], ["N", 0.5, 0.5, 0.0683], ["N", 0.6667, 0.8333, 0.0683], ["N", 0.5, 0.0, 0.0683], ["N", 0.6667, 0.3333, 0.0683], ["N", 0.8333, 0.6667, 0.0683], ["N", 0.8333, 0.1667, 0.0683], ["Ga", 0.0, 0.5, 0.1095], ["Ga", 0.1667, 0.8333, 0.1095], ["Ga", 0.0, 0.0, 0.1095], ["Ga", 0.1667, 0.3333, 0.1095], ["Ga", 0.3333, 0.6667, 0.1095], ["Ga", 0.3333, 0.1667, 0.1095], ["Ga", 0.5, 0.5, 0.1095], ["Ga", 0.6667, 0.8333, 0.1095], ["Ga", 0.5, 0.0, 0.1095], ["Ga", 0.6667, 0.3333, 0.1095], ["Ga", 0.8333, 0.6667, 0.1095], ["Ga", 0.8333, 0.1667, 0.1095], ["N", 0.1667, 0.6667, 0.123], ["N", 0.3333, 1.0, 0.123], ["N", 0.1667, 0.1667, 0.123], ["N", 0.3333, 0.5, 0.123], ["N", 0.5, 0.8333, 0.123], ["N", 0.5, 0.3333, 0.123], ["N", 0.6667, 0.6667, 0.123], ["N", 0.8333, 1.0, 0.123], ["N", 0.6667, 0.1667, 0.123], ["N", 0.8333, 0.5, 0.123], ["N", 0.0, 0.8333, 0.123], ["N", 1.0, 0.3333, 0.123], ["Ga", 0.1667, 0.6667, 0.1643], ["Ga", 0.3333, 1.0, 0.1643], ["Ga", 0.1667, 0.1667, 0.1643], ["Ga", 0.3333, 0.5, 0.1643], ["Ga", 0.5, 0.8333, 0.1643], ["Ga", 0.5, 0.3333, 0.1643], ["Ga", 0.6667, 0.6667, 0.1643], ["Ga", 0.8333, 1.0, 0.1643], ["Ga", 0.6667, 0.1667, 0.1643], ["Ga", 0.8333, 0.5, 0.1643], ["Ga", 0.0, 0.8333, 0.1643], ["Ga", 1.0, 0.3333, 0.1643], ["N", 0.0, 0.5, 0.1778], ["N", 0.1667, 0.8333, 0.1778], ["N", 0.0, 0.0, 0.1778], ["N", 0.1667, 0.3333, 0.1778], ["N", 0.3333, 0.6667, 0.1778], ["N", 0.3333, 0.1667, 0.1778], ["N", 0.5, 0.5, 0.1778], ["N", 0.6667, 0.8333, 0.1778], ["N", 0.5, 0.0, 0.1778], ["N", 0.6667, 0.3333, 0.1778], ["N", 0.8333, 0.6667, 0.1778], ["N", 0.8333, 0.1667, 0.1778], ["Ga", 0.0, 0.5, 0.2191], ["Ga", 0.1667, 0.8333, 0.2191], ["Ga", 0.0, 0.0, 0.2191], ["Ga", 0.1667, 0.3333, 0.2191], ["Ga", 0.3333, 0.6667, 0.2191], ["Ga", 0.3333, 0.1667, 0.2191], ["Ga", 0.5, 0.5, 0.2191], ["Ga", 0.6667, 0.8333, 0.2191], ["Ga", 0.5, 0.0, 0.2191], ["Ga", 0.6667, 0.3333, 0.2191], ["Ga", 0.8333, 0.6667, 0.2191], ["Ga", 0.8333, 0.1667, 0.2191], ["N", 0.1667, 0.6667, 0.2326], ["N", 0.3333, 1.0, 0.2326], ["N", 0.1667, 0.1667, 0.2326], ["N", 0.3333, 0.5, 0.2326], ["N", 0.5, 0.8333, 0.2326], ["N", 0.5, 0.3333, 0.2326], ["N", 0.6667, 0.6667, 0.2326], ["N", 0.8333, 1.0, 0.2326], ["N", 0.6667, 0.1667, 0.2326], ["N", 0.8333, 0.5, 0.2326], ["N", 0.0, 0.8333, 0.2326], ["N", 1.0, 0.3333, 0.2326], ["H", 0.3333, 1.0, 0.2541], ["H", 0.1667, 0.1667, 0.2541], ["H", 0.3333, 0.5, 0.2541], ["H", 0.5, 0.8333, 0.2541], ["H", 0.6667, 0.6667, 0.2541], ["H", 0.6667, 0.1667, 0.2541], ["H", 0.8333, 0.5, 0.2541], ["H", 0.0, 0.8333, 0.2541], ["H", 1.0, 0.3333, 0.2541], ["O", 0.2663, 0.8623, 0.6277], ["O", 0.8589, 0.9577, 0.7225], ["O", 0.856, 0.2482, 0.8132], ["O", 0.2335, 0.7983, 0.8823], ["O", 0.9938, 0.1452, 0.7624], ["O", 0.3702, 0.1826, 0.8184], ["Si", 0.0638, 0.4172, 0.8928], ["Si", 0.6498, 0.9499, 0.8835], ["O", 0.5439, 0.3147, 0.6682], ["O", 0.8417, 0.1181, 0.6338], ["O", 0.0605, 0.6027, 0.816], ["O", 0.7284, 0.7408, 0.9245], ["Si", 0.4786, 0.1792, 0.8413], ["Si", 0.7073, 0.6117, 0.9439], ["O", 0.442, 0.2455, 0.7188], ["O", 0.5607, 0.5471, 0.9608], ["O", 0.1736, 0.262, 0.8059], ["Si", 0.5729, 0.2784, 0.6993], ["O", 0.7219, 0.5036, 0.922], ["O", 0.1209, 0.4326, 0.6687], ["O", 0.7481, 0.0954, 0.7364], ["O", 0.6694, 0.8458, 0.6326], ["O", 0.9909, 0.9921, 0.6294], ["O", 0.4787, 0.0233, 0.9621], ["O", 0.7478, 0.9081, 0.7726], ["O", 0.6002, 0.8078, 0.8658], ["O", 0.2152, 0.5023, 0.9114], ["O", 0.1444, 0.9658, 0.9703], ["O", 0.7786, 0.6948, 0.7354], ["O", 0.8751, 0.4018, 0.9457], ["Si", 0.8906, 0.833, 0.7165], ["Si", 0.0715, 0.9673, 0.9396], ["Si", 0.5121, 0.6718, 0.8453], ["Si", 0.6484, 0.5547, 0.7242], ["O", 0.2812, 0.2487, 0.7589], ["Si", 0.0112, 0.4761, 0.6562], ["O", 0.0402, 0.8842, 0.7321], ["O", 0.1588, 0.1267, 0.9268], ["Si", 0.0953, 0.775, 0.7346], ["O", 0.2815, 0.2885, 0.8555], ["O", 0.9806, 0.2779, 0.914], ["Si", 0.6824, 0.9908, 0.6455], ["O", 0.095, 0.408, 0.9628], ["Si", 0.4669, 0.1158, 0.938], ["O", 0.1127, 0.272, 0.6259], ["O", 0.8615, 0.9334, 0.8217], ["Si", 0.0016, 0.1318, 0.6415], ["O", 0.6172, 0.1933, 0.8257], ["Si", 0.8961, 0.4809, 0.7109], ["O", 0.5295, 0.3146, 0.8616], ["O", 0.3557, 0.6218, 0.8361], ["Y", 0.0146, 0.7056, 0.8862], ["Si", 0.341, 0.7807, 0.7108], ["O", 0.8453, 0.5297, 0.7823], ["Si", 0.7271, 0.129, 0.8309], ["O", 0.1664, 0.3507, 0.7151], ["Si", 0.9691, 0.8778, 0.8295], ["O", 0.1642, 0.4158, 0.766], ["O", 0.5027, 0.885, 0.7206], ["Si", 0.2615, 0.7402, 0.6474], ["O", 0.3988, 0.3451, 0.9049], ["O", 0.9845, 0.7965, 0.8023], ["O", 0.3494, 0.2029, 0.6297], ["O", 0.5095, 0.9385, 0.8963], ["Si", 0.1519, 0.2603, 0.7715], ["O", 0.533, 0.2528, 0.7698], ["O", 0.9273, 0.7806, 0.8562], ["Si", 0.2467, 0.496, 0.9439], ["Si", 0.4321, 0.3792, 0.8712], ["O", 0.506, 0.4815, 0.6326], ["Si", 0.9938, 0.659, 0.7931], ["O", 0.2505, 0.8489, 0.7215], ["O", 0.3892, 0.2038, 0.9534], ["O", 0.5334, 0.4709, 0.7481], ["O", 0.9264, 0.9622, 0.9527], ["O", 0.3198, 0.654, 0.63], ["Si", 0.7643, 0.8912, 0.9372], ["O", 0.2614, 0.6207, 0.7245], ["O", 0.5111, 0.5415, 0.8627], ["Si", 0.4239, 0.334, 0.6506], ["O", 0.652, 0.9809, 0.8142], ["Si", 0.9432, 0.3021, 0.945], ["O", 0.8751, 0.8014, 0.684], ["O", 0.2902, 0.3753, 0.9514], ["O", 0.8849, 0.4233, 0.6795], ["O", 0.0383, 0.8439, 0.9197], ["O", 0.4067, 0.0375, 0.8588], ["Si", 0.1641, 0.3232, 0.6813], ["Si", 0.3088, 0.2633, 0.932], ["Y", 0.7377, 0.3164, 0.7847], ["O", 0.0372, 0.1642, 0.6747], ["O", 0.0975, 0.644, 0.656], ["O", 0.9856, 0.6455, 0.7141], ["O", 0.3334, 0.6407, 0.9599], ["Si", 0.6375, 0.0293, 0.7095], ["O", 0.6093, 0.1557, 0.7011], ["Si", 0.7143, 0.8789, 0.8062], ["O", 0.8407, 0.6679, 0.9649], ["Y", 0.1494, 0.4746, 0.824], ["O", 0.5703, 0.0213, 0.6311], ["O", 0.9434, 0.4165, 0.6261], ["Y", 0.7076, 0.6824, 0.6565], ["Si", 0.7194, 0.3722, 0.9377], ["O", 0.3546, 0.0314, 0.9137], ["O", 0.3132, 0.3432, 0.6719], ["O", 0.6624, 0.8713, 0.9629], ["Si", 0.8407, 0.0282, 0.7501], ["O", 0.9823, 0.5011, 0.893], ["O", 0.7193, 0.4251, 0.7164], ["Si", 0.2299, 0.1846, 0.8285], ["O", 0.0973, 0.715, 0.7651], ["O", 0.8571, 0.1667, 0.9637], ["Si", 0.3697, 0.942, 0.8871], ["O", 0.6144, 0.2244, 0.9224], ["O", 0.648, 0.3549, 0.9675], ["Si", 0.4437, 0.2987, 0.7511], ["O", 0.1135, 0.0278, 0.8345], ["O", 0.6067, 0.7196, 0.8158], ["O", 0.7316, 0.0906, 0.8636], ["O", 0.9784, 0.4244, 0.7315], ["O", 0.5947, 0.5606, 0.694], ["O", 0.0881, 0.3748, 0.8625], ["O", 0.3491, 0.785, 0.6769], ["Si", 0.1449, 0.4617, 0.7336], ["O", 0.8154, 0.6267, 0.6291], ["O", 0.7538, 0.9736, 0.9101], ["O", 0.6886, 0.9933, 0.6797]]}, "definitions": "The barrier for holes is the channel's valence edge less the insulator's, and that for electrons is the insulator's conduction edge less the channel's. By our own rule, the glass's valence edge passes over one filled level for every 20 anions, which in oxides usually puts it 0.2 to 0.7 eV under the highest, and with nitrogen can put it further. Its conduction edge passes over up to as many empty levels that are spread over fewer than ten atoms.", "run_times": ["r²SCAN and HSE06 on the channel's crystal (4 atoms): 11 s on 16 vCPUs (Intel Xeon).", "melt, quench and vibrations of the glass with PET-MAD, 6 runs (115 atoms): 2,351 to 2,452 s each on 4 vCPUs (AMD EPYC).", "r²SCAN relaxation of the glass in the DFT code, 6 runs (115 atoms): 103 to 440 s each on 16 vCPUs (AMD EPYC).", "levels of the glass in the DFT code, once with HSE06 and twice with dielectric-dependent PBE0, 6 runs (115 atoms): 226 to 365 s each on 16 vCPUs (AMD EPYC).", "melt and quench of the insulator on the channel with PET-MAD, 10 runs (295 atoms): 897 to 1,769 s each on 16 vCPUs (AMD EPYC, Intel Xeon).", "r²SCAN relaxation of the stack in the DFT code, 10 runs (385 atoms): 435 to 673 s each on 16 vCPUs (AMD EPYC, Intel Xeon)."]}